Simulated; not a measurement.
{"subject": "Diffusion of one Cu adatom on one layer of pseudomorphic Ni on Cu(100)", "series": ["Adatoms on one layer of pseudomorphic Ni on Cu(100), in which the adatom changes", "Cu adatoms on Cu(100), with a pseudomorphic cap beneath them, in which the cap changes"], "substrate": "The cell has Cu₆₄Ni₁₆ and one adatom, in 10.08 × 10.08 Å at 90°, and is 22.6 Å high. It was cut from the fcc crystal (a = 3.564 Å in PBEsol), with close-packed rows along x, and its lowest 32 atoms are held. The added element's arrangement is a chosen model, begun on the sites that continue the metal's own stacking, and wasn't compared with others, such as mixed, clustered or misfitted ones. In PBEsol the slab's moments of over 0.3 μB are all parallel. The clean slab was relaxed in each semilocal method, also from one random shake, which found nothing lower by over 0.02 eV. No other reconstruction was tried, whatever the real face does.", "method": {"PBEsol": "Plane-wave PAW in the DFT code, with a cutoff of 420 eV (the middle of a smooth one), 3 × 3 k-points centred on Γ, Gaussian smearing of 0.15 eV extrapolated to zero, and a dipole correction. Spin is collinear, with a free moment. Each site and saddle is converged to 0.03 eV/Å on DFT's own forces, and each saddle's DFT curvature along its path is negative or nearly zero, unless a doubt says otherwise. Forces had an SCF tolerance of 1e-6 eV an atom, which is looser than the default. Each energy had the default, and the program's search for lower electronic states. In a magnetic slab that search keeps the order of the slab's moments.", "r²SCAN+rVV10": "Converged in the same way at its own lattice constant (-0.1%), with a cutoff of 510 eV. Its points began at PBEsol's, and it had no search of its own for other sites or paths.", "RPBE": "Converged in the same way at its own lattice constant (+3.1%), with a cutoff of 420 eV. Its points began at PBEsol's, and it had no search of its own for other sites or paths.", "search": "The learned potential PET-OMat-S v1.0.0 and then PET-MAD-S v1.6.0, corrected to this case's 17 PBEsol points, proposed the structures. From 5 unlike places it found 1 site and traced 1 path between sites, and 2 exchanges with one surface atom, of which DFT followed the lowest if it came within about 0.6 eV of the hops. Every energy here is DFT's, but which sites a saddle joins, and the stability of each point in other directions, rest on that corrected potential.", "left_out": "The energies have no zero-point or thermal part, and no spin–orbit coupling. The cell is neutral, and the surface has no defects but those named."}, "known_errors": ["No measurement on a strained, capped, alloyed or partly covered metal was compared. Against 87 measured barriers on flat faces, mostly of metals, r²SCAN+rVV10's median error is 26% (0.08 eV), more often too high than too low, which misses our mark of 20%. Between cases that share an adatom or a substrate and differ by over 0.1 eV, it has the right order in 169 of 186 pairs, with a mean error of 47% of the mean difference. The measurements have errors too, and those of different laboratories sometimes differ severalfold. On the 67 that all three have, the median errors are 25% in r²SCAN+rVV10, 26% in PBEsol and 19% in RPBE.", "Against 26 measured adsorption energies of metal atoms, nearly all on metals, r²SCAN+rVV10's median error is 26% (0.53 eV; always guessing the measured median gives 15%), and it binds too strongly in 21. That misses our mark of 10%.", "A harder search from other starts, begun on another potential, was made for 24 random cases of this sort. It changed none of 31 barriers by over 0.03 eV, and 2 more had a value in only one of the searches. Rearranged structures are only met by chance, and it met one over 0.1 eV below the usual search's lowest in 1 of those cases. In one its lowest site was 1.6 eV (20%) higher.", "In 15 random cases on flat metals, two more layers with a finer k-mesh and more vacuum changed barriers by a mean of 0.01 eV (2% of their mean size) and at most 0.03 eV, and adsorption energies by a mean of 0.04 eV (1% or less of their mean size) and at most 0.14 eV. In 1 case the larger cell gave no barrier. In one more the two cells' lowest sites were unlike structures, 2.8 eV apart.", "In 11 random cases on flat metals, a wider cell changed barriers by a mean of 0.01 eV (3% of their mean size) and at most 0.07 eV, and adsorption energies by a mean of 0.04 eV (1% of their mean size) and at most 0.11 eV. In one more the two cells' lowest sites were unlike structures, 1.1 eV apart."], "meanings": "An adsorption energy is from the clean slab and the free atom, and is negative where the atom binds. A barrier for hopping is the highest saddle on the lowest route that was found from the adatom's lowest site to a copy of it, less that site's energy. A structure counts as rearranged, and not as a site, if an atom of the slab has left its place, or if the adatom lies over 2 Å below where it would touch the slab from above (by covalent radii). In an exchange the adatom takes a surface atom's place, and that atom becomes the adatom. Its barrier also counts from the lowest site.", "energies_eV": {"barrier for hopping, in the easiest direction": {"PBEsol": 0.71, "r²SCAN+rVV10": 0.674, "RPBE": 0.582}, "barrier for exchange with a surface atom": {"PBEsol": 0.491, "r²SCAN+rVV10": 0.762, "RPBE": 0.38}, "adsorption energy": {"PBEsol": -3.829, "r²SCAN+rVV10": -3.697, "RPBE": -2.909}}, "agreement_between_methods": ["The barrier for hopping spans 0.128 eV among these 3 methods, or 20% of their mean size.", "The adsorption energy spans 0.920 eV among these 3 methods, or 26% of their mean size.", "Of the easiest hop and exchange, the easiest hop is lower in r²SCAN+rVV10, while exchange is lower in PBEsol and RPBE.", "They agree on the sign of each energy that more than one of them gives."], "rates_per_second": {"about": "At 25, 100, 250 and 400 °C, for crossing one copy of that saddle from the site that its barrier counts from, by transition-state theory with no tunnelling or recrossing. Every method takes PBEsol's prefactors, which treat the adatom alone, on a held slab, as a quantum harmonic oscillator. The prefactors haven't been checked against measurements, and an error of 0.1 eV in a barrier changes a rate 49-fold at 25 °C and 5.6-fold at 400 °C.", "hopping, in the easiest direction": {"prefactor": "4.1e12, 4.0e12, 4.0e12, 4.0e12 (from vibrations of 4.3, 4.3 and 5.1 THz at the site, and 4.0 and 5.8 THz across the saddle)", "PBEsol": "4.0e0, 1.0e3, 5.8e5, 1.9e7", "r²SCAN+rVV10": "1.6e1, 3.2e3, 1.3e6, 3.6e7", "RPBE": "5.9e2, 5.6e4, 9.9e6, 1.8e8", "fastest_over_slowest": "1.5e2, 54, 17, 9.1"}, "exchange with a surface atom": {"prefactor": "4.1e12, 4.0e12, 4.0e12, 4.0e12 (assumed to be that for hopping in the easiest direction, so these rates may be tenfold off or more)", "PBEsol": "2.0e4, 9.4e5, 7.5e7, 8.5e8", "r²SCAN+rVV10": "5.3e-1, 2.1e2, 1.8e5, 7.9e6", "RPBE": "1.5e6, 3.0e7, 8.8e8, 5.7e9", "fastest_over_slowest": "2.9e6, 1.4e5, 4.8e3, 7.2e2"}}, "routes_in_PBEsol": {"barrier for hopping, in the easiest direction": "Routes of this height span the whole plane. On the corrected potential one of them has 1 move, of 2.5 Å, and advances by (0.0, 2.5) Å.", "barrier for exchange with a surface atom": "On the corrected potential the Ni atom that is pushed out ends 3.7 Å from where the adatom was."}, "sites_and_saddles_in_PBEsol": {"lowest site": {"place": "a fourfold hollow", "nearest_neighbours_A": "4 Ni at 2.35", "height_over_the_clean_slab's_outermost_atom_A": 1.46, "most_displaced_atom_of_the_slab": "Ni, by 0.09 Å", "adatom's_Bader_charge_e": 0.01, "adatom's_Hirshfeld_moment_muB_along_the_top_layer's": 0.04, "change_in_the_work_function_eV": -0.15, "atoms_around_the_adatom_A": "Cu 0.00 0.00 0.00; Ni -1.32 -1.32 -1.43; Ni 1.32 -1.32 -1.43; Ni 1.32 1.32 -1.43; Ni -1.32 1.32 -1.43; Cu 0.00 0.00 -3.06; Cu -2.52 0.00 -3.14; Cu 0.00 -2.52 -3.14; Cu 2.52 0.00 -3.13; Cu 0.00 2.52 -3.13"}, "saddle of the hop": {"energy_over_the_lowest_site_eV": 0.71, "place": "a bridge", "nearest_neighbours_A": "2 Ni at 2.26", "height_over_the_clean_slab's_outermost_atom_A": 1.74, "most_displaced_atom_of_the_slab": "Ni, by 0.12 Å", "adatom's_Bader_charge_e": 0.07, "adatom's_Hirshfeld_moment_muB_along_the_top_layer's": 0.03, "change_in_the_work_function_eV": -0.3, "adatom's_rough_share_of_the_motion_along_the_path": 0.94, "atoms_around_the_adatom_A": "Cu 0.00 0.00 0.00; Ni -1.36 0.00 -1.80; Ni 1.36 0.00 -1.80; Ni -1.25 -2.48 -1.70; Ni 1.25 -2.48 -1.70; Ni 1.25 2.48 -1.70; Ni -1.25 2.48 -1.70; Cu 0.00 -1.26 -3.42; Cu 0.00 1.26 -3.42; Ni -3.80 0.00 -1.76; Ni 3.80 0.00 -1.76"}, "saddle of the exchange": {"energy_over_the_lowest_site_eV": 0.491, "nearest_neighbours_A": "1 Ni at 2.27, 2 Ni at 2.28, 1 Cu at 2.45, 1 Ni at 2.55", "height_over_the_clean_slab's_outermost_atom_A": 0.72, "most_displaced_atom_of_the_slab": "Ni, by 1.39 Å, with its neighbours 2 Ni at 2.21, 1 Cu at 2.27, 1 Cu at 2.39, 1 Ni at 2.44 Å", "adatom's_Bader_charge_e": -0.03, "adatom's_Hirshfeld_moment_muB_along_the_top_layer's": 0.03, "change_in_the_work_function_eV": 0.06, "adatom's_rough_share_of_the_motion_along_the_path": 0.41, "atoms_around_the_adatom_A": "Cu 0.00 0.00 0.00; Ni -1.61 -1.61 -0.03; Ni -0.84 2.00 -0.70; Ni 2.00 -0.84 -0.70; Cu 0.51 0.51 -2.34; Ni 1.74 1.74 -0.68; Cu -1.98 0.48 -2.27; Cu 0.48 -1.98 -2.27; Ni -0.64 -3.49 -0.69; Ni -3.49 -0.64 -0.69; Cu -2.01 -2.02 -2.35; Ni -3.32 1.81 -0.74; Ni 1.81 -3.32 -0.74; Cu 0.51 3.02 -2.43; Cu 3.02 0.51 -2.43"}, "end of the exchange": {"energy_over_the_lowest_site_eV": 0.003, "nearest_neighbours_A": "1 Ni at 2.35, 1 Cu at 2.44, 2 Cu at 2.51, 2 Ni at 2.52, 1 Cu at 2.53, 2 Ni at 2.70", "height_over_the_clean_slab's_outermost_atom_A": 0.1, "most_displaced_atom_of_the_slab": "Ni, by 2.29 Å, with its neighbours 1 Ni at 2.25, 2 Ni at 2.28, 1 Cu at 2.35 Å", "place": "in the place of the atom that it pushed out", "adatom's_Bader_charge_e": 0.01, "adatom's_Hirshfeld_moment_muB_along_the_top_layer's": 0.02, "change_in_the_work_function_eV": -0.15, "atoms_around_the_adatom_A": "Cu 0.00 0.00 0.00; Ni -1.42 -1.42 1.22; Cu 1.18 1.18 -1.78; Cu 1.17 -1.34 -1.76; Cu -1.34 1.17 -1.76; Ni 2.51 -0.09 -0.11; Ni -0.09 2.51 -0.11; Cu -1.35 -1.35 -1.65; Ni -0.01 -2.70 -0.04; Ni -2.70 -0.01 -0.04; Ni 2.43 2.43 -0.10; Cu -0.10 -0.10 -3.54; Ni -2.61 2.44 -0.11; Ni 2.44 -2.61 -0.11; Ni -2.72 -2.72 -0.06"}}, "clean_surface": {"work_function_eV": {"PBEsol": 5.02, "r²SCAN+rVV10": 4.86, "RPBE": 4.67}, "top_layer's_d_band_centre_from_the_Fermi_level_eV": {"PBEsol": {"Ni": -1.08}}, "largest_Hirshfeld_moment_of_an_atom_muB": {"PBEsol": 0.51, "r²SCAN+rVV10": 0.8, "RPBE": 0.59}}, "free_atom": {"moment_muB": {"PBEsol": 1.0, "r²SCAN+rVV10": 1.0, "RPBE": 1.0}}, "run_times": ["r²SCAN+rVV10 relaxation of a bulk metal in the DFT code (1 atoms): 8 s on 8 vCPUs (AMD EPYC).", "r²SCAN+rVV10 relaxation of a clean slab (80 atoms): 662 s on 16 vCPUs (AMD EPYC).", "PBEsol relaxation of a bulk metal in the DFT code (1 atoms): 7 s on 8 vCPUs (AMD EPYC).", "PBEsol relaxation of a clean slab, 2 runs (80 atoms): 37 to 223 s each on 16 vCPUs (AMD EPYC).", "search for sites and paths on the learned potential PET-OMat-S v1.0.0 (81 atoms): 98 s on 8 vCPUs (AMD EPYC).", "PBEsol single points that steer the search in the DFT code, 5 runs (81 atoms): 57 to 121 s each on 16 vCPUs (AMD EPYC).", "search for sites and paths on the learned potential PET-MAD-S v1.6.0, corrected to the DFT points so far, 3 runs (81 atoms): 130 to 351 s each on 8 vCPUs (AMD EPYC, Intel Xeon).", "PBEsol points that settle a minimum, and its search for lower states, in the DFT code, 2 runs (81 atoms): 204 to 243 s each on 16 vCPUs (AMD EPYC).", "PBEsol points that settle a saddle, and its search for lower states, in the DFT code, 2 runs (81 atoms): 285 to 299 s each on 16 vCPUs (AMD EPYC).", "PBEsol single point of a clean slab, with the search for lower states, in the DFT code (80 atoms): 289 s on 16 vCPUs (AMD EPYC).", "PBEsol states of a free atom in the DFT code (1 atoms): 11 s on 8 vCPUs (AMD EPYC).", "PBEsol single points for the adatom's vibrations in the DFT code, 2 runs (81 atoms): 229 to 262 s each on 16 vCPUs (AMD EPYC).", "r²SCAN+rVV10 single point of a clean slab, with the search for lower states, in the DFT code (80 atoms): 468 s on 16 vCPUs (AMD EPYC).", "r²SCAN+rVV10 states of a free atom in the DFT code (1 atoms): 30 s on 8 vCPUs (AMD EPYC).", "r²SCAN+rVV10 points that settle a minimum, and its search for lower states, in the DFT code (81 atoms): 588 s on 16 vCPUs (AMD EPYC).", "r²SCAN+rVV10 points that settle a saddle, and its search for lower states, in the DFT code, 2 runs (81 atoms): 807 to 1,394 s each on 16 vCPUs (AMD EPYC).", "RPBE relaxation of a bulk metal in the DFT code (1 atoms): 6 s on 8 vCPUs (AMD EPYC).", "RPBE relaxation of a clean slab, 2 runs (80 atoms): 37 to 241 s each on 16 vCPUs (AMD EPYC).", "RPBE single point of a clean slab, with the search for lower states, in the DFT code (80 atoms): 265 s on 16 vCPUs (AMD EPYC).", "RPBE states of a free atom in the DFT code (1 atoms): 11 s on 8 vCPUs (AMD EPYC).", "RPBE points that settle a minimum, and its search for lower states, in the DFT code (81 atoms): 214 s on 16 vCPUs (AMD EPYC).", "RPBE points that settle a saddle, and its search for lower states, in the DFT code, 2 runs (81 atoms): 293 to 317 s each on 16 vCPUs (AMD EPYC)."]}